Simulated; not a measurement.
{"property": "capture of carriers at a defect's level", "host": "monoclinic HfO₂", "formula": "HfO2", "space_group": "P2_1/c", "defect": "Nb on a site of Hf next to a vacancy of O", "symbol": "Nb_Hf–v_O", "level": "(+3/+2)", "lies_on": "site 2 of O's 2 kinds (3 Hf at a mean 2.08 Å in the crystal)", "series": ["Capture at the levels of Nb_Hf–v_O in monoclinic HfO₂", "Capture at the (+3/+2) level of Nb_Hf in monoclinic HfO₂, alone and with a neighbouring defect", "Capture at the (+3/+2) level of v_O in monoclinic HfO₂, alone and with a neighbouring defect"], "method": "Every value is calculated by DFT, and not measured, in our plane-wave PAW DFT code. Each is under its method's name: the screened hybrid HSE06; DD-r²SCAN, which is r²SCAN with a share of 1/ε∞ = 0.22 of unscreened exact exchange; the middle-range hybrid HISS; or plain r²SCAN, whose gap is too narrow. The cell has 144 sites, on r²SCAN's lattice, with one mean-value k-point and smooth cutoffs centred on 510 eV (HSE06 and HISS) and 540 eV (DD-r²SCAN and r²SCAN). Each charge's start came from a search of many sites, shapes and spins in r²SCAN and HSE06, on an earlier build. HSE06 relaxed those starts. To find two states that a downhill path joins, one charge's structure is then given the other charge and relaxed. Each method relaxed both states at those spins, and followed each along the line through the minima, with closed shells kept unpolarised. Lower electronic states were searched for at both minima's structures, and not at the other points. The points take a looser SCF tolerance than the default, which moved a test's energy by under 0.2 meV. Where the carrier leaves its orbital on the defect, the difference of the two curves is extended as a straight line. Levels have Kumagai and Oba's correction (Phys. Rev. B 89, 195205), and count from that method's own band edges. The ions beyond the cell are added, as a second vibration that a point charge displaces, to the relaxation energies, Huang–Rhys factors, light, barriers and cross-sections. Cross-sections follow Alkauskas, Yan and Van de Walle (Phys. Rev. B 90, 075202), on each method's anharmonic curves. All take HSE06's electron–phonon coupling with the bands within 26 meV of the edge, uncorrected for the cell's charge, and a point charge's Sommerfeld factor at HSE06's harmonic mean mass. That analysis is by our own code. There is no spin–orbit coupling, dispersion term, vibrational entropy or narrowing of the gap by vibrations.", "lab_check": {"result": "This kind missed most of the marks that were set before it was compared with measurements. Only its levels passed. The figures are HSE06's, mostly for Si, Ge and GaN, and no gate oxide or silicon nitride was checked.", "levels": "Passed in HSE06 and DD-r²SCAN, and missed in the other two. 55 of 57 were found, and missed by 0.13 eV on average (10% of the gap), and by up to 0.67. DD-r²SCAN's missed by 0.13, HISS's by 0.18 and r²SCAN's by 0.28. Differences within a host missed by 0.14 eV, which is 90% of their mean size, though those over 0.2 eV had the right sign in 93% of pairs. The only three in oxides (Ga₂O₃ and ZnO) were all about 0.4 eV too shallow (34 to 71% of their depth). HSE06's gaps of GaN and AlN are 8% too narrow, and the other hybrids' 5 to 16% too wide. Oxides' gaps may be further off.", "relaxation_energies": "Missed. 20 were too large by 0.17 eV on average (53% of the measured mean), as an offset and not a factor, and the other hybrids' were larger still. In GaN about 0.07 eV of that comes from how the measured ones are defined. Changes within a host were good to 28%, and those over 0.1 eV had the right sign in 96% of pairs. Ten phonon energies were 37% too low, largely as they leave out the ions beyond the cell.", "light": "Missed. All 16 energies were too low, by 0.45 eV on average (17%; DD-r²SCAN's missed by 12% and HISS's by 11%) and by up to 1.3 in ZnO, though changes over 0.2 eV within a host all had the right sign. Ten widths in GaN were within 11% on average, but their order was unreliable.", "cross_sections": "Missed badly. 30 of 44 got a value. The 16 that release under three times their relaxation energy were off by a median factor of 10, and by up to 10⁵. The other 14 were off by a median factor of about 6,000, and by up to 10¹⁰ or more, nearly all too low, as were all 7 at attractive centres.", "barriers": "Missed. The cross-sections' own had a value for only 11, which missed by 0.02 eV on average, or as much as their size. Of the 16 classical barriers on the curves, 8 were under 0.1 eV, and the rest were 0.12 to 2.3 eV. So a high barrier or a small cross-section here doesn't show that the real capture is slow."}, "known_error": "A random sample, of 69 levels of 25 defects, was repeated in HSE06 in a cell about twice as large, at one k-point. In gaps over 2 eV the levels moved by 0.3% of the gap on average, the relaxation energies by 1.5% of their mean and the barriers by 5% of theirs. In narrower gaps those were 1.3%, 7% and 27%, the last mostly in a few cases. Cross-sections typically moved under twofold, but at worst by over 10⁵ (in Ge). By the later, fuller set of those repeats, about one in nine distances between the minima, and one in seven Huang–Rhys factors, moved by 10% or more. Searching 26 crossings in all coordinates changed their barriers by about 20% of their mean, and lowered 5 by over 0.1 eV. In a small cell, VASP's HSE06 repeated 172 sums of the two relaxation energies to 0.3% of their mean in the wider gaps, and to 0.5% in the narrower. In one more it ended in another electronic state, and was 55% higher. A barrier that rests on an extended curve is rough. Searching 61 defects again, with three times the random moves, found a lower state at 7 of their 183 stable charges (4%).", "definitions": "Q is the mass-weighted distance along the straight line from the higher charge's minimum (x = 0) to the lower's (x = 1). A charge's relaxation energy is its energy at the other's structure above its own minimum. Its phonon energy is from the cell's curvature along Q about that minimum, and its Huang–Rhys factor counts the phonons in its relaxation. A barrier on the curves is the least classical energy at which the two states meet, with the carrier at its band's edge. Tunnelling or a crossing off the line can make a real activation energy far lower, and a repulsive centre's field adds to it. Marcus's is (released − λ)²/4λ, for the mean relaxation energy λ, where the two are within twofold. A capture is inverted if it releases more than the final charge's relaxation energy. Light's energies are vertical ones, between the level and that band's edge. They're given where they lie in the gap and both charges keep the carrier on the defect, and don't show that it glows. A width is at half height, for a Gaussian. It takes one vibration along the line for all those in the cell, and so is narrower than they would give wherever soft and stiff ones both take part. A cross-section is for direct capture by many phonons alone, into one final structure, and is the coefficient over √(3kT/m), with the density-of-states mass. It leaves out capture through excited or hydrogen-like states, other vibrations, Auger capture and light, so a real one can be far larger. The carrier is taken to be in its band, though many oxides trap holes by themselves. A host's atom between the sites, with an empty site beside it, has sometimes just swung aside by about 1 Å, with its bonds whole. A small v is a vacancy.", "notes_with_values_in_HSE06_unless_they_name_another_method": ["In this host HSE06 traps a hole with no defect, about 0.11 eV from its band's edge. So a defect binds one only by as much as its level is deeper than that.", "Some of these results are doubtful; see the notes after them."], "band_gap_eV": {"HSE06": 5.72, "DD-r²SCAN": 6.58, "HISS": 6.58, "r²SCAN": 4.59}, "level_above_valence_band_eV": {"HSE06": 3.07, "DD-r²SCAN": 3.44, "HISS": 3.54, "r²SCAN": 2.28}, "distance_between_the_minima_u½Å": {"HSE06": 2.45, "DD-r²SCAN": 2.35, "HISS": 2.08, "r²SCAN": 2.57}, "longest_move_of_an_atom_Å": {"HSE06": 0.22, "DD-r²SCAN": 0.21, "HISS": 0.19, "r²SCAN": 0.21}, "part_of_each_relaxation_energy_from_ions_beyond_the_cell_eV": 0.28, "states": [{"charge": 3, "net_spin_μB": 0, "structure_in_HSE06": "One Nb lies on a 7-fold site of Hf, with 6 O at 1.88 to 2.18 Å. A 3-fold site of O is empty, 2.30 Å from the Nb.", "relaxation_energy_eV": {"HSE06": 1.1, "DD-r²SCAN": 1.13, "HISS": 1.15, "r²SCAN": 1.04}, "phonon_energy_meV": {"HSE06": 33, "DD-r²SCAN": 35, "HISS": 41, "r²SCAN": 31}, "Huang_Rhys_factor": {"HSE06": 28.0, "DD-r²SCAN": 27.0, "HISS": 25.0, "r²SCAN": 28.0}}, {"charge": 2, "net_spin_μB": 1, "structure_in_HSE06": "One Nb lies on a 7-fold site of Hf, with 6 O at 1.91 to 2.23 Å. A 3-fold site of O is empty, 2.23 Å from the Nb.", "relaxation_energy_eV": {"HSE06": 1.12, "DD-r²SCAN": 1.16, "HISS": 1.18, "r²SCAN": 1.05}, "phonon_energy_meV": {"HSE06": 36, "DD-r²SCAN": 38, "HISS": 43, "r²SCAN": 33}, "Huang_Rhys_factor": {"HSE06": 27.0, "DD-r²SCAN": 26.0, "HISS": 24.0, "r²SCAN": 27.0}}], "electron_capture": {"reaction": "Nb_Hf–v_O(+3) + e⁻ → Nb_Hf–v_O(+2)", "centre": "attractive", "energy_released_eV": {"HSE06": 2.65, "DD-r²SCAN": 3.14, "HISS": 3.04, "r²SCAN": 2.3}, "barrier_rests_on_an_extended_curve_in": "HSE06, DD-r²SCAN, HISS and r²SCAN", "Marcus's_barrier_eV": {"HSE06": 0.54, "DD-r²SCAN": 0.87, "HISS": 0.75, "r²SCAN": 0.38}, "emitted_light_eV": {"HSE06": 1.54, "DD-r²SCAN": 1.98, "HISS": 1.86, "r²SCAN": 1.25}, "its_width_at_0_K_eV": {"HSE06": 0.52, "DD-r²SCAN": 0.54, "HISS": 0.57, "r²SCAN": 0.5}, "absorbed_light_that_frees_the_carrier_eV": {"HSE06": 3.75, "DD-r²SCAN": 4.27, "HISS": 4.19, "r²SCAN": 3.35}, "doubts_on_the_cross_section": "An attractive centre often captures much faster through its hydrogen-like states.", "direct_multiphonon_cross_section_at_300_K_cm²": {"HSE06": 1.8e-19, "DD-r²SCAN": 1.5e-22, "HISS": 7.1e-21, "r²SCAN": 7.8e-18}, "its_range_among_the_hybrids_in_decades": 3.1, "in_HSE06": {"coupling_eV_per_u½Å": 0.017, "coupling_taken_at": "Nb_Hf–v_O(+2)", "Sommerfeld_factor_at_300_K": 31.0, "coefficient_at_300_K_cm³_per_s": 1.7e-12, "cross_section_cm²": {"150 K": 4.4e-20, "450 K": 1e-18}, "its_activation_energy_near_300_K_eV": 0.09}}, "hole_capture": {"reaction": "Nb_Hf–v_O(+2) + h⁺ → Nb_Hf–v_O(+3)", "centre": "repulsive", "energy_released_eV": {"HSE06": 3.07, "DD-r²SCAN": 3.44, "HISS": 3.54, "r²SCAN": 2.28}, "Marcus's_barrier_eV": {"HSE06": 0.86, "DD-r²SCAN": 1.15, "HISS": 1.21, "r²SCAN": 0.36}, "emitted_light_eV": {"HSE06": 1.97, "DD-r²SCAN": 2.31, "HISS": 2.39, "r²SCAN": 1.24}, "its_width_at_0_K_eV": {"HSE06": 0.53, "DD-r²SCAN": 0.54, "HISS": 0.57, "r²SCAN": 0.51}, "absorbed_light_that_frees_the_carrier_eV": {"HSE06": 4.18, "DD-r²SCAN": 4.6, "HISS": 4.72, "r²SCAN": 3.34}, "doubts_on_the_cross_section": "The coupling along the line is very weak, as it is where symmetry forbids it, so other vibrations, or a band just past the edge, may carry the capture. A point charge overstates the repulsion of so heavy or weakly screened a carrier.", "direct_multiphonon_cross_section_at_300_K_cm²": {"HSE06": "under 1e-24", "DD-r²SCAN": "under 1e-24", "HISS": "under 1e-24", "r²SCAN": "under 1e-24"}, "in_HSE06": {"coupling_eV_per_u½Å": 0.0034, "coupling_taken_at": "Nb_Hf–v_O(+3)", "Sommerfeld_factor_at_300_K": 6.9e-06}}, "agreement_between_methods": {"the_level_lies": {"in the gap's upper half": "HSE06, DD-r²SCAN and HISS", "in the gap's lower half": "r²SCAN"}, "the_lower_barrier_on_the_curves_is": {"the electron's": "HSE06, DD-r²SCAN and HISS", "the hole's": "r²SCAN"}, "the_electron's_capture_is": {"inverted": "HSE06, DD-r²SCAN, HISS and r²SCAN"}, "the_hole's_capture_is": {"inverted": "HSE06, DD-r²SCAN, HISS and r²SCAN"}, "range_of_λ_among_the_hybrids_as_percent_of_its_mean": 5}, "atoms_in_HSE06": {"orbital_that_takes_the_carrier": "By Löwdin's projections at x = 0.5 and one k-point, which can make like atoms differ, it has 57% on Nb1 (mostly d) and 12% on Hf1 (mostly d), and 1% on the half of the atoms that is furthest from the defect.", "bonds_and_near_distances_that_change_most_Å_from_+3_to_+2": ["Hf3–O4 2.500 → 2.289", "Hf4–O1 2.369 → 2.167", "Hf1–Nb1 3.614 → 3.470", "Hf2–Nb1 3.780 → 3.655", "O4–Nb1 1.970 → 2.067", "Hf1–Hf2 4.302 → 4.209", "O1–Nb1 1.882 → 1.966", "O2–Nb1 1.932 → 2.013", "O10–Hf4 2.135 → 2.197"], "shortest_distances_between_a_vacancy's_neighbours_Å": ["Hf–Nb 3.61 → 3.47 (3.31 in the perfect crystal)", "Hf–Nb 3.78 → 3.66 (3.41 in the perfect crystal)", "Hf–Hf 4.30 → 4.21 (3.91 in the perfect crystal)"], "columns": "atom | place at x = 0, in Å from the defect's middle | move to x = 1, in Å | moments at x = 0 and 1, in μB | Bader charges likewise", "nearest_atoms": ["Nb1 | -0.38 -0.36 -1.02 | 0.05 0.04 0.05 | 0.00 0.56 | 2.92 2.56", "O1 | 1.20 -1.21 -0.46 | 0.11 -0.09 -0.08 | 0.00 0.04 | -1.27 -1.34", "O2 | -0.98 -1.71 -2.28 | 0.00 -0.03 0.03 | 0.00 0.02 | -1.32 -1.35", "O3 | 0.76 1.12 -1.51 | 0.03 0.02 0.03 | 0.00 0.00 | -1.29 -1.30", "O4 | -1.45 0.75 0.20 | -0.19 0.07 -0.06 | 0.00 0.04 | -1.35 -1.40", "O6 | -1.38 -1.80 0.28 | -0.02 0.00 0.03 | 0.00 0.01 | -1.38 -1.39", "Hf1 | 2.30 -0.79 1.36 | -0.06 0.01 -0.05 | 0.00 0.13 | 2.73 2.68", "Hf2 | -0.89 2.05 1.84 | 0.01 -0.05 -0.05 | 0.00 0.07 | 2.75 2.72", "O7 | 0.05 1.05 3.42 | -0.01 0.01 0.02 | 0.00 0.01 | -1.38 -1.38", "O8 | 0.91 -2.08 2.04 | -0.01 -0.03 -0.01 | 0.00 0.01 | -1.36 -1.36", "O9 | 0.95 2.85 1.93 | -0.01 0.01 0.00 | 0.00 0.01 | -1.36 -1.37", "Hf3 | -2.59 2.35 -1.34 | 0.02 -0.03 0.03 | 0.00 0.01 | 2.77 2.78", "Hf4 | 2.56 -2.92 -1.35 | -0.02 0.03 0.02 | 0.00 0.01 | 2.79 2.79", "O10 | 3.60 -4.39 -2.51 | 0.02 -0.01 -0.01 | 0.00 0.00 | -1.40 -1.40"]}, "curves_in_HSE06": {"columns": "x | Q in u½Å | the cell's energy in eV above its own minimum, of Nb_Hf–v_O(+3) | of Nb_Hf–v_O(+2). Brackets mark a point that the curve leaves out, as one charge's electrons are changing their state there or before it, and a dash one that wasn't obtained.", "points": ["-1.84 | -4.51 | 2.600 | –", "-1.34 | -3.30 | 1.398 | –", "-0.88 | -2.15 | 0.597 | (2.501)", "-0.42 | -1.03 | 0.138 | 1.564", "0.00 | 0.00 | 0.000 | 0.834", "0.25 | 0.61 | 0.050 | 0.485", "0.50 | 1.23 | 0.201 | 0.222", "0.75 | 1.84 | 0.455 | 0.057", "1.00 | 2.45 | 0.816 | 0.000", "1.39 | 3.42 | 1.611 | 0.151", "1.78 | 4.37 | 2.671 | 0.615", "2.16 | 5.30 | 4.019 | 1.418", "2.54 | 6.23 | 5.716 | 2.624"]}, "host_crystal": {"primitive_cell_Å": ["5.1136 0.0000 -0.0068", "0.0000 5.1816 0.0000", "-0.8647 0.0000 5.2237"], "supercell_matrix": [[-1, 2, -1], [1, 2, 1], [2, -1, -1]], "nearest_image_Å": 12.4, "means_over_directions_in_r²SCAN": {"optical_permittivity": 4.55, "static_permittivity": 17.6, "mean_longitudinal_optical_phonon_meV": 83}, "masses_of_one_band_and_valley_in_HSE06": {"electron": {"density_of_states": 1.6, "harmonic_mean": 1.3}, "hole": {"density_of_states": 3.1, "harmonic_mean": 2.7}}}, "notes_on_the_results": {"notes_with_values_in_HSE06_unless_they_name_another_method": ["In the search for starts this pair at +3 lay above its separated parts at every Fermi level, so there it isn't bound, and would last only while they can't move."]}, "run_times": ["HSE06 relaxation and search for lower electronic states in our DFT code, 3 runs (143 atoms): 32 to 41 s each on one H200.", "HSE06 in our DFT code: both charges' relaxations, the points of both curves, and the searches for lower electronic states (143 atoms): 239 s on one H200.", "HSE06 relaxation of the perfect supercell, and band edges in the primitive cell, in our DFT code (144 atoms): 19 s on one H200.", "HSE06 electron–phonon couplings with the band edges in our DFT code (143 atoms): 149 s on one H200.", "DD-r²SCAN in our DFT code: both charges' relaxations, the points of both curves, and the searches for lower electronic states (143 atoms): 319 s on one H200.", "DD-r²SCAN relaxation of the perfect supercell, and band edges in the primitive cell, in our DFT code (144 atoms): 17 s on one H200.", "HISS in our DFT code: both charges' relaxations, the points of both curves, and the searches for lower electronic states (143 atoms): 368 s on one H200.", "HISS relaxation of the perfect supercell, and band edges in the primitive cell, in our DFT code (144 atoms): 49 s on one H200.", "r²SCAN in our DFT code: both charges' relaxations, the points of both curves, and the searches for lower electronic states (143 atoms): 851 s on 32 vCPUs (AMD EPYC).", "r²SCAN relaxation of the perfect supercell, and band edges in the primitive cell, in our DFT code (144 atoms): 20 s on 32 vCPUs (AMD EPYC)."]}